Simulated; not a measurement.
{"formula": "Li3Mn2O5", "space_group": "P-1", "property": "refractive index and optical absorption", "method": {"name": "r²SCAN+U by independent particles, moved to HSE06's gap, without excitons, local fields, phonons or spin–orbit coupling", "program": "dft", "known_error": "We have no test on magnets, and in our tests on 54 other crystals with direct gaps over 1.2 eV, it missed the refractive index measured below the gap by 3% on average."}, "notes": ["In a magnet one shift for all transitions is crude, and those within an ion's own shell, which colour many such crystals, are missing.", "The onsets share the error of HSE06's gap. In our tests on 44 magnetic insulators of 3d metals, HSE06 missed the measured gap, mostly an edge of absorption, by 0.7 eV on average, and was usually too wide.", "The remaining notes are on the crystal's structure and ground state.", "In our tests on oxides, the gap in r²SCAN with a U missed measured ones by 0.5 eV on average, and was about as often too wide as too narrow.", "r²SCAN+U can choose the wrong magnetic order, or give one to a crystal that really has none."], "values": {"refractive_index_at_long_wavelengths": 2.16, "electronic_permittivity": 4.65, "refractive_index_at_589_nm": 2.25, "refractive_index_at_589_nm_by_polarisation": {"at 34° from b": 2.13, "at 5° from a": 2.28, "at 49° from c": 2.35}, "birefringence_at_long_wavelengths": 0.194, "birefringence_at_589_nm": 0.217, "abbe_number": 14, "onset_of_direct_absorption_at_1_per_μm_eV": 2.9, "onset_above_band_gap_eV": 0.15, "onset_of_direct_absorption_at_10_per_μm_eV": 4.16, "direct_absorption_at_589_nm_per_μm": 0, "efficiency_of_an_ideal_solar_cell_0.5_μm_thick_by_direct_absorption_percent": 5.3}, "structure": {"cell": {"a": 5.184, "b": 5.858, "c": 6.398, "alpha": 104.52, "beta": 95.29, "gamma": 110.15}, "sites": [["Li", "1a", 0, 0, 0], ["Li", "1c", 0, 0.5, 0], ["Li", "2i", 0.214, 0.3952, 0.4016], ["Li", "2i", 0.3883, 0.7941, 0.8104], ["Mn", "2i", 0.1985, 0.8951, 0.3988], ["Mn", "2i", 0.4008, 0.2998, 0.8017], ["O", "2i", 0.1182, 0.4179, 0.7047], ["O", "2i", 0.1222, 0.9598, 0.7003], ["O", "2i", 0.3251, 0.8373, 0.1261], ["O", "2i", 0.3267, 0.36, 0.092], ["O", "2i", 0.4792, 0.2438, 0.5123]], "relaxed_in": "r²SCAN+U (U = 1.7 eV on Mn)", "starting_structure": "a calculated one from the Alexandria database"}, "ground_state": {"method": "r²SCAN+U", "program": "dft", "energy_above_hull_meV_per_atom": 30, "magnetic_order": "antiferromagnetic"}, "notes_on_the_results": {"notes": ["Every transition is moved up by 1.29 eV, which makes the least direct gap 2.85 eV, as in HSE06. The band gap in HSE06 is 2.74 eV, and without phonons nothing is absorbed between the two.", "The transition across r²SCAN+U's least direct gap is forbidden or nearly so: its Kane energy 2|p|²/m is under 0.01 eV. The first transition at that point whose mean Kane energy is 1 eV or more lies 2.55 eV higher.", "Some polarisation reaches 1 per μm at 2.87 eV, and at 3.21 eV all of them do, a spread of 0.34 eV. The first polarisation lies at 24° from b and the last at 6° from c, 65° apart.", "Up to 10 eV, the mean ε₂, smoothed by 0.1 eV, has peaks of 0.66 at 3.1 eV, 0.57 at 3.8 eV, 6.7 at 5.7 eV and 4.9 at 7.6 eV.", "Sunlight (AM1.5G) offers 3.6 mA/cm² above the band gap of 2.74 eV, of which a film 500 nm thick on a mirror, with no reflection at its front, absorbs 2.4 by direct transitions. With only the radiative loss of a perfect absorber with that gap, a film's efficiency would be 5.3%."]}, "run_times": {"this_property": ["HSE06 single point with band energies (40 atoms, 24 k-points, bands at 4 k-points, spin-polarised): 2.7 min on 16 vCPUs (Intel Xeon).", "r²SCAN+U single point with independent-particle optics (40 atoms, 126 k-points, 268 bands, k·p interpolation between the k-points, spin-polarised): 8.2 min on 16 vCPUs (Intel Xeon).", "r²SCAN+U single point with independent-particle optics (40 atoms, 126 k-points, 1 k-point for the optics, 91 empty bands, spin-polarised): 77 s on 16 vCPUs (AMD EPYC).", "Together these used 3.2 vCPU-hours."]}}